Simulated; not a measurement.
{"formula": "La8As3PTe4", "space_group": "R-3m", "property": "Bader charges", "method": {"name": "r²SCAN+rVV10, with Bader's analysis of the density", "program": "our DFT code", "known_error": "In our tests on over 100 crystals, our DFT code's and VASP's mean charges of an element differed by 0.01 e in the median, and by about 0.3 e at most, in perchlorates, where our DFT code's match a calculation with all the electrons."}, "notes": ["A Bader charge is not an oxidation state: in a salt it's usually smaller, and in an alloy it also counts how the atoms share the space.", "Our own script averages the atoms' charges, and gives any maximum of the density on a bond between two like atoms of a non-metal or metalloid to those atoms.", "Electrons between the atoms, as in an electride, count as an atom's unless the density has a maximum there.", "The values leave out spin–orbit coupling."], "structure": {"cell": {"a": 8.816, "c": 22.286}, "sites": [["La", "6c", 0, 0, 0.2412], ["La", "18h", 0.1647, 0.8353, 0.5737], ["As", "9d", 0.5, 0, 0.5], ["P", "3b", 0, 0, 0.5], ["Te", "3a", 0, 0, 0], ["Te", "9e", 0.5, 0, 0]], "relaxed_in": "r²SCAN+rVV10", "starting_structure": "a calculated one from the Alexandria database"}, "values": {"mean_charges_e": {"La": 1.59, "As": -1.81, "P": -1.89, "Te": -1.35}, "mean_basin_volumes_Å3": {"La": 23.8, "As": 35.5, "P": 33.8, "Te": 42.4}}, "ground_state": {"method": "r²SCAN+rVV10", "program": "our DFT code", "energy_above_hull_meV_per_atom": 1, "magnetic_order": "none"}, "run_times": {"this_property": ["Our DFT code, r²SCAN+rVV10 single point with Bader charges (16 atoms, 432 k-points): 35 s on 16 vCPUs (AMD EPYC)."]}}